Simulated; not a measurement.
{"formula": "CsBaInCl6", "space_group": "P-31c", "property": "electric field gradients and quadrupole couplings", "method": {"name": "r²SCAN+rVV10", "program": "dft", "known_error": "In our tests on 74 crystals, 83 quadrupole couplings of various elements lay typically 10% from the measured ones, and within 25% four times in five, though small ones can be far off."}, "notes": ["The gradients are for atoms at rest. Vzz is the tensor's principal value of largest size. A coupling is the size of eQVzz/h, for the isotope's tabulated quadrupole moment Q (Stone, IAEA, INDC(NDS)-0833, 2021).", "Spin–orbit coupling is left out, which can move the gradients at and beside In. In our tests it moved some heavy elements' by next to nothing, and Bi's in Bi₂Se₃ by over half.", "The remaining notes are on the crystal's structure and ground state.", "The gap of a halide in r²SCAN+rVV10 is typically 25 to 35% too narrow, by our tests."], "structure": {"cell": {"a": 7.555, "c": 13.218}, "sites": [["Cs", "2b", 0, 0, 0], ["Ba", "2c", "1/3", "2/3", 0.25], ["In", "2d", "2/3", "1/3", 0.25], ["Cl", "12i", 0.0528, 0.4034, 0.6381]], "relaxed_in": "r²SCAN+rVV10", "starting_structure": "a calculated one from the Alexandria database"}, "values": {"sites": {"Cs": {"Vzz_1e21_V_per_m2": 1.29, "asymmetry": 0.0, "isotope": "133Cs", "quadrupole_coupling_size_MHz": 0.107, "highest_NQR_line_MHz": 0.023}, "Ba": {"Vzz_1e21_V_per_m2": 7.8, "asymmetry": 0.0, "isotope": "137Ba", "quadrupole_coupling_size_MHz": 44.5, "highest_NQR_line_MHz": 22.3}, "In": {"Vzz_1e21_V_per_m2": -0.3, "asymmetry": 0.0, "isotope": "115In", "quadrupole_coupling_size_MHz": 5.62, "highest_NQR_line_MHz": 0.937}, "Cl": {"Vzz_1e21_V_per_m2": 10.7, "asymmetry": 0.21, "Vzz_axis": "towards a neighbouring In", "isotope": "35Cl", "quadrupole_coupling_size_MHz": 21.1, "highest_NQR_line_MHz": 10.7}}}, "ground_state": {"method": "r²SCAN+rVV10", "program": "dft", "energy_above_hull_meV_per_atom": 100, "magnetic_order": "none"}, "notes_on_the_results": {"notes": ["By Löwdin's projections, Cl's p orbital along the axis of Vzz holds 1.70 electrons, and the two across it 1.89 each on average. These counts move charge from anions to cations, so they compare only between sites with like neighbours, and to about 0.03 electron. In our tests an imbalance of under 0.2 electron followed the gradient poorly."]}, "run_times": {"this_property": ["r²SCAN+rVV10 single point with electric field gradients (18 atoms, 75 k-points): 14 s on 16 vCPUs (Intel Xeon).", "r²SCAN+rVV10 single point (18 atoms, 75 k-points): 16 s on 16 vCPUs (Intel Xeon).", "Together these used 8.0 vCPU-minutes."]}}